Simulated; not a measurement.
{"formula": "YScMg2Ag4", "space_group": "R-3m", "property": "relaxed structure and formation energy", "method": {"name": "r²SCAN", "program": "dft", "known_error": "On alloys and other crystals with few anions or none in our tests, it missed measured formation enthalpies by 0.05 eV per atom and volumes by 1.5% on average. Its competing phases and elements may have used any of our builds. Put on one zero, their energies agreed within 0.13 meV per atom in nine of ten, but about one magnetic run in fifty ended in another state."}, "notes": ["A learned potential took the relaxation's first steps, and DFT finished it. No distortion of lower symmetry was looked for, except any that an order of spins or orbitals brings, so the crystal may be unstable against one.", "The hull is built from a list of measured and predicted phases of these elements, in the same method. Most of those were relaxed by a learned potential and then loosely by DFT, which in a few left the potential's cell as it was.", "In our tests the cohesive energies of 22 transition metals missed by 0.4 eV per atom on average, and a compound carries its elements' errors in proportion.", "The states at the Fermi level are averaged over about 0.1 eV.", "A label such as Ag1 counts that element's sites, in the structure's order.", "Our list of phases has no other structure of this formula, so none was compared."], "structure": {"cell": {"a": 4.816, "c": 23.899}, "sites": [["Y", "3a", 0, 0, 0], ["Sc", "3b", 0, 0, 0.5], ["Mg", "6c", 0, 0, 0.2478], ["Ag", "6c", 0, 0, 0.1278], ["Ag", "6c", 0, 0, 0.3806]], "relaxed_in": "r²SCAN", "before_relaxation": {"source": "a calculated one from the Alexandria database", "space_group": "R-3m", "cell": {"a": 4.861, "c": 23.926}, "sites": [["Y", "3a", 0, 0, 0], ["Sc", "3b", 0, 0, 0.5], ["Mg", "6c", 0, 0, 0.2483], ["Ag", "6c", 0, 0, 0.1283], ["Ag", "6c", 0, 0, 0.3798]]}}, "values": {"formation_energy_eV_per_atom": -0.274, "energy_above_hull_meV_per_atom": 4, "cohesive_energy_eV_per_atom": 3.16, "band_gap_eV": 0.0, "states_at_fermi_level_per_eV_per_atom": 0.63, "unenhanced_sommerfeld_coefficient_mJ_per_K2_per_mol_of_atoms": 1.5, "density_g_per_cm3": 6.37, "volume_Å3_per_atom": 20.0, "magnetic_order": "none", "dimensions_of_bonding": 3, "is_polar": false, "nearest_neighbours_Å": {"Sc–Ag": 2.85, "Mg–Ag": 2.87, "Y–Ag": 3.0}, "neighbours": {"Y": "8 Ag (6 at 3.00 and 2 at 3.05 Å) and 6 Mg at 3.45 Å", "Sc": "8 Ag (2 at 2.85 and 6 at 2.93 Å) and 6 Mg at 3.39 Å", "Mg": "8 Ag at 2.87 to 3.17 Å, 3 Sc at 3.39 Å and 3 Y at 3.45 Å", "Ag1": "4 Mg (1 at 2.87 and 3 at 2.96 Å), 3 Sc at 2.93 Å, 1 Y at 3.05 Å and 6 Ag (3 at 3.34 and 3 at 3.38 Å)", "Ag2": "1 Sc at 2.85 Å, 4 Mg (3 at 2.93 and 1 at 3.17 Å), 3 Y at 3.00 Å and 3 Ag at 3.38 Å"}, "lowest_mixture_of_other_formulas": [{"formula": "ScMgAg2", "space_group": "Fm-3m", "share_of_atoms": 0.5, "formation_energy_eV_per_atom": -0.263, "structure_is_from": "the Materials Project"}, {"formula": "YMgAg2", "space_group": "Fm-3m", "share_of_atoms": 0.5, "formation_energy_eV_per_atom": -0.294, "structure_is_from": "the Materials Project"}], "energy_above_that_mixture_meV_per_atom": 4}, "notes_on_the_results": {"notes": ["The formation energy is relative to hcp Y (ferromagnetic in r²SCAN, unlike the real metal; the moments lower that metal by about 40 meV per Y atom), hcp Sc (ferromagnetic in r²SCAN, unlike the real metal; the moments lower that metal by about 40 meV per Sc atom), hcp Mg and fcc Ag.", "No lower state came from starting with parallel or opposed spins."]}, "run_times": {"relaxation_and_ground_state": ["The learned potential PET-MAD, first guess at the structure, which DFT may not use (8 atoms): 13 s on 4 vCPUs (Intel Xeon).", "r²SCAN single point, 7 runs (8 atoms): from 8 s (242 k-points, light settings) to 13 s (500 k-points) on 4 vCPUs (AMD EPYC), summing to 74 s.", "r²SCAN single point, 3 runs (16 atoms, spin-polarised, light settings): from 6 s (121 k-points) to 18 s (128 k-points) on 16 vCPUs (AMD EPYC), summing to 37 s.", "r²SCAN relaxation (8 atoms, 256 k-points, 5 steps): 16 s on 4 vCPUs (AMD EPYC).", "r²SCAN single point with band energies (8 atoms, 256 k-points, bands at 154 k-points): 9 s on 16 vCPUs (AMD EPYC).", "Together these used 19 vCPU-minutes."]}}